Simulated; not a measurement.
{"material": "amorphous SiO₂/largely crystalline HfO₂ with an oxide layer of 75% Ce and 25% Ac", "family": "dipole layers between amorphous silica and largely crystalline hafnia", "design": {"dopant": "Ac", "codopant": "Ce", "share": 75}, "added_cations_1e14_per_cm2": {"Ac": 1.81, "Ce": 5.44}, "method": "Learned potentials made this structure. NEP89 quenched the two films, and PET-MAD relaxed them, and then, with every mass set to 25 u, melted the middle of the stack at 5000 K, held it at 3200 K for 4.5 ps, cooled it to 1400 K in 9 ps and then to 100 K, and relaxed it. r²SCAN at 500 eV (PAW, Γ point, dipole correction) then relaxed it for up to 12 steps, towards 0.12 eV/Å. Atoms tagged 0 stayed where the potentials put them, and those tagged 2 moved as one body. The undoped stacks' and crystalline oxides' values were calculated beforehand in the DFT code, with the same PAW files. A threshold shift is the vacuum step of a blank, which is the same stack with a layer of HfO₂, less this stack's.", "check_against_measurements": "This method missed its check: for six elements, differences between mean shifts were 0.32 V off, where 0.25 was allowed and predicting no change gives 0.44. That supports a large change's direction, and not its size. The other quantities are unchecked. No measured shift was compared for Ac. No measured shift was compared for Ce.", "limits": "There is no silicon channel, gate metal or fixed charge, and the layer was put at the interface by hand. The potentials have no explicit long-range electrostatics. PET-MAD's energies favour large dipoles more than r²SCAN's do, so it probably exaggerates differences between layers. The slab's free faces can set its gap. The melt's height is fixed by an assumed volume for each oxide, which the added thickness mostly repeats.", "note": "This is one small glass. Its step scatters from glass to glass by 0.6 to 1.2 V, depending on the layer, so only the mean of many is a prediction. A state's shares are as the DFT code divides it among the atoms, and another division would give other shares.", "zero_of_the_shifts": "The blank only adds HfO₂ to HfO₂, which should shift nothing, yet its vacuum step lies 0.26 ± 0.05 V from that of the stack with no layer, for an unknown cause. So the zero of these shifts is unsure by about that much, and those from the blank were mostly more negative than the measured ones.", "threshold_shift_of_all_cells_V": {"mean": -0.595, "standard_error": 0.069, "cells": 121, "mean_from_the_stack_with_no_layer": -0.328}, "r2SCAN": {"vacuum_step_hafnia_less_silica_eV": -2.459, "slab_gap_eV": 1.492, "highest_filled_state_shares": {"O": 0.95, "Si": 0.04, "Hf": 0.0, "Ce": 0.0, "Ac": 0.01}, "lowest_empty_state_shares": {"O": 0.03, "Si": 0.0, "Hf": 0.0, "Ce": 0.96, "Ac": 0.0}, "threshold_shift_V": 0.799, "largest_force_left_eV_per_angstrom": 0.153, "dopants": {"Ac": {"effective_coordination_number": 5.77, "oxygen_bond_angstrom": 2.544, "share_of_its_oxygens_on_Si": 0.64, "share_of_its_oxygens_on_Hf": 0.36}, "Ce": {"effective_coordination_number": 4.49, "oxygen_bond_angstrom": 2.193, "share_of_its_oxygens_on_Si": 0.44, "share_of_its_oxygens_on_Hf": 0.48}}, "Si_O_Si_bridges": 38, "oxygens_on_one_Si": 20, "O_O_bonds": 0}, "structure_from_the_learned_potentials": {"cell_angstrom": [10.5, 10.5, 30.0], "elements": "O O O O O O Si O O O O Si O Si O O O O O O Si Si O O O Si O O Si Si O O Si O O O Si Si O O O Si O Si O Si O O O O O Si Si Si O O Si Si O Si O Si O Si O O O Si O O O Si O Hf Hf O O Hf O Hf Hf O O Hf O O Hf O O O O O Hf Hf Hf O O O O O O Hf O Hf O O O Hf O Hf O Hf Hf Hf O O Hf O O O O O O Hf O O O O O O O O Hf O O O Hf Hf O O Hf Hf O O O O O O Ce O O O Ce O Ce O Ce O Ac O Ce Ac O O O O Ce", "tags": "01110010100100101010101110010100001011001011010001100111001001001101110112221122112222222111111122212222122211122111112121111222112112212122211111111111111111111111111", "positions_angstrom": [[5.513, 0.102, 5.7], [9.592, 0.9, 10.09], [9.65, 4.392, 11.949], [6.977, 4.128, 11.065], [1.048, 9.253, 6.463], [4.401, 6.578, 8.588], [4.32, 3.59, 9.802], [0.268, 1.223, 5.659], [3.817, 6.53, 15.741], [9.171, 1.807, 7.645], [7.974, 6.078, 5.53], [3.216, 1.438, 11.26], [6.774, 4.021, 6.509], [9.333, 6.546, 8.272], [4.839, 9.57, 14.232], [2.059, 8.61, 8.777], [0.599, 9.932, 16.119], [5.366, 3.629, 8.59], [9.46, 6.343, 9.873], [2.837, 3.448, 9.15], [5.123, 7.654, 9.543], [8.251, 4.642, 6.309], [4.518, 2.29, 10.768], [8.392, 5.758, 13.711], [4.464, 4.888, 10.761], [6.03, 10.327, 8.714], [4.247, 4.987, 6.546], [6.439, 0.24, 10.186], [10.263, 1.562, 8.797], [2.579, 9.162, 10.192], [8.074, 7.434, 7.718], [4.642, 2.486, 6.291], [9.298, 1.867, 6.025], [9.106, 3.44, 5.587], [0.073, 4.37, 14.509], [2.879, 0.58, 6.199], [9.27, 4.374, 13.553], [10.292, 5.704, 11.145], [4.71, 0.629, 8.173], [7.489, 8.835, 5.604], [3.09, 0.93, 15.228], [4.408, 0.924, 6.583], [1.386, 8.982, 11.233], [3.437, 10.424, 14.017], [7.22, 0.104, 7.66], [10.29, 8.528, 16.055], [5.75, 8.758, 8.477], [9.016, 5.047, 7.698], [2.831, 7.26, 6.643], [1.932, 2.468, 11.31], [2.963, 0.231, 10.223], [1.318, 0.357, 6.579], [1.547, 7.996, 7.37], [1.522, 3.534, 10.116], [9.489, 8.483, 14.645], [1.201, 5.052, 10.604], [7.268, 7.373, 6.284], [4.265, 6.544, 6.966], [0.751, 8.131, 19.311], [5.257, 3.793, 6.978], [1.049, 0.831, 8.116], [5.978, 5.339, 11.206], [5.643, 7.14, 6.324], [7.098, 10.354, 6.048], [3.573, 0.874, 12.709], [3.983, 8.32, 10.56], [0.276, 7.023, 7.652], [2.153, 8.561, 20.018], [6.186, 6.813, 10.453], [0.254, 3.051, 9.271], [8.124, 0.929, 5.387], [6.847, 5.868, 14.08], [2.097, 2.08, 20.596], [0.422, 1.972, 24.183], [0.423, 7.227, 24.181], [5.675, 3.126, 24.604], [6.067, 1.337, 15.808], [5.762, 3.686, 19.281], [9.177, 8.377, 24.606], [9.174, 9.812, 23.077], [0.291, 1.139, 20.478], [0.233, 2.601, 18.921], [2.168, 8.375, 24.607], [7.422, 7.229, 24.186], [7.422, 0.723, 22.596], [3.922, 0.723, 22.594], [2.173, 4.561, 23.084], [5.673, 8.376, 24.613], [9.173, 5.935, 24.554], [5.652, 4.936, 20.99], [5.739, 3.558, 17.212], [3.555, 8.164, 19.283], [5.498, 9.102, 19.082], [7.457, 2.851, 15.877], [7.395, 1.002, 20.505], [7.384, 2.442, 19.014], [7.426, 3.449, 22.79], [3.923, 5.974, 22.599], [0.426, 5.966, 22.601], [5.816, 7.46, 20.356], [0.424, 3.44, 22.792], [3.922, 7.225, 24.185], [5.67, 0.685, 24.551], [2.172, 9.81, 23.076], [5.68, 2.189, 20.798], [0.423, 8.69, 22.783], [2.176, 5.933, 24.556], [5.674, 4.566, 23.08], [2.421, 4.239, 17.053], [3.95, 1.178, 20.462], [7.401, 9.99, 19.048], [5.672, 9.814, 23.082], [9.177, 4.564, 23.083], [7.406, 6.24, 20.572], [2.171, 7.336, 21.103], [9.166, 4.93, 20.942], [1.997, 3.616, 18.946], [5.592, 10.143, 20.954], [2.171, 3.122, 24.612], [10.439, 0.142, 18.752], [3.923, 3.448, 22.795], [5.986, 8.148, 17.408], [2.293, 4.897, 20.67], [3.98, 6.316, 20.495], [4.462, 5.45, 18.769], [9.172, 0.682, 24.55], [3.924, 8.697, 22.796], [0.422, 0.716, 22.598], [8.306, 3.1, 13.944], [9.2, 10.117, 20.962], [7.422, 5.975, 22.602], [9.106, 2.206, 20.748], [9.272, 9.08, 19.082], [9.173, 3.124, 24.609], [5.671, 5.934, 24.554], [0.323, 5.09, 18.909], [7.423, 1.979, 24.179], [0.374, 6.272, 20.459], [7.422, 8.697, 22.795], [2.172, 0.68, 24.548], [3.922, 1.975, 24.18], [9.048, 3.706, 19.12], [2.179, 10.007, 20.764], [7.374, 5.127, 18.923], [8.694, 1.084, 15.961], [2.122, 1.752, 17.607], [10.372, 6.926, 12.181], [8.612, 10.248, 12.766], [0.139, 1.399, 16.76], [2.445, 6.24, 13.588], [6.373, 7.25, 14.782], [8.946, 3.449, 17.093], [5.485, 6.081, 16.85], [2.402, 9.185, 13.774], [3.939, 7.495, 13.644], [9.044, 8.6, 17.147], [10.276, 9.017, 12.605], [5.806, 5.809, 12.803], [7.231, 9.622, 15.258], [3.944, 2.825, 19.096], [4.132, 1.83, 16.847], [7.773, 1.729, 11.333], [4.426, 0.266, 18.673], [9.022, 7.376, 20.203], [6.54, 4.731, 15.2], [0.702, 7.229, 16.316], [1.629, 5.517, 15.538]]}, "structure_after_r2SCAN": {"cell_angstrom": [10.5, 10.5, 30.0], "elements": "O O O O O O Si O O O O Si O Si O O O O O O Si Si O O O Si O O Si Si O O Si O O O Si Si O O O Si O Si O Si O O O O O Si Si Si O O Si Si O Si O Si O Si O O O Si O O O Si O Hf Hf O O Hf O Hf Hf O O Hf O O Hf O O O O O Hf Hf Hf O O O O O O Hf O Hf O O O Hf O Hf O Hf Hf Hf O O Hf O O O O O O Hf O O O O O O O O Hf O O O Hf Hf O O Hf Hf O O O O O O Ce O O O Ce O Ce O Ce O Ac O Ce Ac O O O O Ce", "tags": "01110010100100101010101110010100001011001011010001100111001001001101110112221122112222222111111122212222122211122111112121111222112112212122211111111111111111111111111", "positions_angstrom": [[5.513, 0.102, 5.7], [9.636, 0.826, 10.083], [9.694, 4.433, 11.92], [7.088, 4.249, 10.864], [1.048, 9.253, 6.463], [4.401, 6.578, 8.588], [4.321, 3.61, 9.802], [0.268, 1.223, 5.659], [3.913, 6.769, 15.443], [9.171, 1.807, 7.645], [7.974, 6.078, 5.53], [3.182, 1.486, 11.256], [6.774, 4.021, 6.509], [9.333, 6.546, 8.272], [5.096, 9.676, 13.802], [2.059, 8.61, 8.777], [0.648, 10.366, 15.865], [5.366, 3.629, 8.59], [9.446, 6.404, 9.88], [2.837, 3.448, 9.15], [5.092, 7.688, 9.52], [8.251, 4.642, 6.309], [4.509, 2.333, 10.806], [8.567, 5.857, 13.744], [4.525, 4.915, 10.754], [6.03, 10.327, 8.714], [4.247, 4.987, 6.546], [6.425, 0.236, 10.185], [10.263, 1.562, 8.797], [2.545, 9.207, 10.19], [8.074, 7.434, 7.718], [4.642, 2.486, 6.291], [9.298, 1.867, 6.025], [9.106, 3.44, 5.587], [0.189, 4.344, 14.455], [2.879, 0.58, 6.199], [9.365, 4.424, 13.531], [10.326, 5.743, 11.115], [4.71, 0.629, 8.173], [7.489, 8.835, 5.604], [3.387, 0.68, 15.304], [4.408, 0.924, 6.583], [1.367, 9.09, 11.256], [3.62, 10.386, 13.928], [7.22, 0.104, 7.66], [10.424, 8.922, 15.77], [5.75, 8.758, 8.477], [9.016, 5.047, 7.698], [2.831, 7.26, 6.643], [1.897, 2.511, 11.294], [2.984, 0.262, 10.228], [1.318, 0.357, 6.579], [1.547, 7.996, 7.37], [1.505, 3.559, 10.087], [9.644, 8.835, 14.345], [1.21, 5.096, 10.524], [7.268, 7.373, 6.284], [4.265, 6.544, 6.966], [0.729, 8.514, 19.132], [5.257, 3.793, 6.978], [1.049, 0.831, 8.116], [6.053, 5.396, 11.112], [5.643, 7.14, 6.324], [7.098, 10.354, 6.048], [3.408, 0.987, 12.756], [3.95, 8.338, 10.557], [0.276, 7.023, 7.652], [2.131, 8.931, 19.84], [6.178, 6.912, 10.449], [0.222, 3.053, 9.28], [8.124, 0.929, 5.387], [7.0, 6.004, 14.0], [2.064, 2.449, 20.394], [0.391, 2.382, 23.987], [0.392, 7.636, 23.985], [5.644, 3.535, 24.408], [6.055, 1.576, 15.68], [5.726, 4.028, 19.116], [9.145, 8.786, 24.41], [9.142, 10.222, 22.881], [0.264, 1.516, 20.265], [0.222, 2.975, 18.723], [2.136, 8.784, 24.411], [7.391, 7.638, 23.99], [7.391, 1.132, 22.4], [3.891, 1.132, 22.398], [2.142, 4.971, 22.888], [5.642, 8.786, 24.418], [9.142, 6.344, 24.358], [5.625, 5.317, 20.806], [5.703, 3.834, 17.063], [3.53, 8.523, 19.106], [5.488, 9.446, 18.893], [7.417, 3.093, 15.823], [7.378, 1.355, 20.296], [7.358, 2.774, 18.805], [7.395, 3.858, 22.594], [3.892, 6.384, 22.403], [0.395, 6.375, 22.406], [5.795, 7.834, 20.163], [0.393, 3.849, 22.596], [3.891, 7.634, 23.99], [5.639, 1.094, 24.355], [2.14, 10.219, 22.88], [5.662, 2.557, 20.616], [0.391, 9.099, 22.587], [2.144, 6.342, 24.36], [5.643, 4.975, 22.884], [2.361, 4.798, 16.905], [3.914, 1.555, 20.277], [7.381, 10.334, 18.836], [5.641, 10.223, 22.886], [9.145, 4.973, 22.887], [7.382, 6.617, 20.37], [2.137, 7.722, 20.936], [9.124, 5.333, 20.762], [1.975, 4.019, 18.711], [5.576, 10.518, 20.758], [2.14, 3.531, 24.416], [10.45, 0.516, 18.538], [3.892, 3.857, 22.599], [5.966, 8.441, 17.244], [2.279, 5.289, 20.456], [3.944, 6.685, 20.296], [4.452, 5.793, 18.589], [9.14, 1.092, 24.354], [3.892, 9.106, 22.601], [0.391, 1.125, 22.402], [8.306, 3.231, 13.892], [9.177, 10.505, 20.749], [7.39, 6.385, 22.406], [9.076, 2.599, 20.553], [9.267, 9.461, 18.812], [9.142, 3.534, 24.413], [5.64, 6.344, 24.358], [0.264, 5.463, 18.75], [7.392, 2.388, 23.983], [0.325, 6.674, 20.261], [7.391, 9.106, 22.599], [2.14, 1.089, 24.352], [3.89, 2.384, 23.984], [9.038, 4.074, 18.943], [2.163, 10.381, 20.578], [7.332, 5.474, 18.74], [8.656, 1.364, 15.925], [2.102, 2.28, 17.245], [10.423, 6.964, 12.143], [8.34, 10.344, 12.644], [0.098, 1.814, 16.531], [2.675, 6.186, 13.285], [6.533, 7.412, 14.632], [8.935, 3.808, 16.933], [5.491, 6.371, 16.671], [2.673, 9.082, 13.722], [4.132, 7.561, 13.276], [9.178, 8.927, 16.886], [9.926, 9.092, 12.152], [5.997, 5.833, 12.716], [7.312, 9.851, 15.025], [3.905, 3.174, 18.912], [4.17, 2.047, 16.681], [7.742, 1.868, 11.215], [4.379, 0.606, 18.506], [8.977, 7.763, 19.955], [6.572, 4.92, 15.114], [0.854, 7.634, 16.008], [1.691, 5.866, 15.206]]}, "run_times": ["melt and quench of 2 cells with the learned potential PET-MAD, 64 runs (167 atoms): 2,176 to 5,663 s each on 4 vCPUs (AMD EPYC, Intel Xeon).", "r²SCAN relaxation, 126 runs (167 atoms): 623 to 8,731 s each on 16 vCPUs (AMD EPYC, Intel Xeon).", "HSE06 single point, 4 runs (167 atoms): 1,169 to 1,828 s each on 16 vCPUs (AMD EPYC, Intel Xeon).", "r²SCAN relaxation, with no result as it passed its time limit: 21,604 s on 16 vCPUs (Intel Xeon)."]}